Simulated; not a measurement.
{"formula": "Sn3O2F2", "space_group": "Pnma", "property": "refractive index and optical absorption", "method": {"name": "r²SCAN+rVV10 by independent particles, moved to HSE06's gap, without excitons, local fields, phonons or spin–orbit coupling", "program": "dft", "known_error": "In our tests on 54 crystals with direct gaps over 1.2 eV, it missed the refractive index measured below the gap by 3% on average, while Abbe numbers were about a quarter too high, and absorption near the edge was often only half the measured."}, "notes": ["Local fields would lower the index and the absorption most for light polarised perpendicular to its chains.", "The onsets share the error of HSE06's gap. In our tests on 31 oxides and halides of Zn, Cd, Ga, In, Ge, Sn or Sb, HSE06's gap was nearly always narrower than the measured one, by 0.55 eV on average.", "The remaining notes are on the crystal's structure and ground state.", "The gap in r²SCAN+rVV10 is typically 20 to 30% too narrow, by our tests."], "structure": {"cell": {"a": 15.859, "b": 5.469, "c": 6.443}, "sites": [["Sn", "4c", 0.0272, 0.25, 0.1712], ["Sn", "4c", 0.1063, 0.25, 0.6788], ["Sn", "4c", 0.3262, 0.25, 0.5497], ["O", "8d", 0.0812, 0.5, 0.9292], ["F", "4c", 0.276, 0.25, 0.2597], ["F", "4c", 0.4749, 0.25, 0.831]], "relaxed_in": "r²SCAN+rVV10", "starting_structure": "a calculated one from the Alexandria database"}, "values": {"refractive_index_at_long_wavelengths": 2.08, "electronic_permittivity": 4.33, "refractive_index_at_589_nm": 2.2, "refractive_index_at_589_nm_by_polarisation": {"along a": 2.31, "along b": 2.1, "along c": 2.2}, "birefringence_at_long_wavelengths": 0.146, "birefringence_at_589_nm": 0.21, "abbe_number": 11, "onset_of_direct_absorption_at_1_per_μm_eV": 3.08, "onset_above_band_gap_eV": 0.14, "onset_of_direct_absorption_at_10_per_μm_eV": 3.32, "direct_absorption_at_589_nm_per_μm": 0, "efficiency_of_an_ideal_solar_cell_0.5_μm_thick_by_direct_absorption_percent": 3.6}, "ground_state": {"method": "r²SCAN+rVV10", "program": "dft", "energy_above_hull_meV_per_atom": 110, "magnetic_order": "none"}, "notes_on_the_results": {"notes": ["Every transition is moved up by 0.53 eV, which makes the least direct gap 3.01 eV, as in HSE06. The band gap in HSE06 is 2.94 eV, and without phonons nothing is absorbed between the two.", "The transition across r²SCAN+rVV10's least direct gap, at Γ, is weak: its Kane energy 2|p|²/m is 0.42 eV, as a mean over polarisations (1.3 along a, 0.00 along b and 0.00 along c). The first transition at that point whose mean Kane energy is 1 eV or more lies 0.36 eV higher.", "Some polarisation reaches 1 per μm at 3.02 eV, and at 3.33 eV all of them do, a spread of 0.32 eV. By axis, it is first reached at 3.02 eV along a, 3.33 eV along b and 3.23 eV along c.", "Up to 10 eV, the mean ε₂, smoothed by 0.1 eV, has peaks of 5.3 at 4.7 eV, 5.3 at 5.5 eV and 4.9 at 7.5 eV.", "Sunlight (AM1.5G) offers 2.2 mA/cm² above the band gap of 2.94 eV, of which a film 500 nm thick on a mirror, with no reflection at its front, absorbs 1.5 by direct transitions. With only the radiative loss of a perfect absorber with that gap, a film's efficiency would be 3.6%.", "The remaining notes are on the crystal's structure and ground state.", "Another structure of this formula, one from the Materials Project in space group Pnma too but with its atoms arranged differently, lies 25 meV per atom below the crystal."]}, "run_times": {"this_property": ["HSE06 single point with band energies (28 atoms, 18 k-points, bands at 6 k-points): 30 s on 16 vCPUs (AMD EPYC).", "r²SCAN+rVV10 single point with independent-particle optics (28 atoms, 32 k-points, 16-point k-mesh for the optics, 244 bands, k·p interpolation between the k-points): 4.7 min on 4 vCPUs (Intel Xeon).", "r²SCAN+rVV10 single point with independent-particle optics (28 atoms, 32 k-points, 1 k-point for the optics, 45 empty bands): 22 s on 16 vCPUs (AMD EPYC).", "Together these used 33 vCPU-minutes."]}}